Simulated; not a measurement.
{"formula": "NaTa3N5", "space_group": "Cmcm", "property": "Seebeck coefficient against doping and temperature", "of": {"carriers": "electrons"}, "method": {"name": "Boltzmann equation at a constant relaxation time, on HSE06's bands with spin–orbit coupling, as our own script fitted them to its levels and r²SCAN's", "program": "The DFT code and BoltzTraP2 26.3.1", "known_error": "In our tests on five undoped semimetals at 300 K, it had the wrong sign in two, and missed the measured coefficients by 8 to 79 μV/K, while it gave another, Fe₂VAl, a false gap of about 1 eV. In later tests with the DFT code on ScAs and WSi₂, whose bands overlap by over 1 eV, it had the right signs, and missed their small coefficients by up to 7 μV/K. Our only test on a doped crystal whose bands overlap by over 0.1 eV in r²SCAN was Cu₃SbSe₄, which is really a semiconductor, and there it missed measured coefficients by up to 370 μV/K. Our checks add no k-points between the lines that a note describes, so a value can occasionally be off by several times what they show, above all where many bands cross near an edge, as in a supercell."}, "notes": ["Each mass is that of one parabolic band with as many electrons and the same conductivity or Seebeck coefficient. Those are of the electrons alone, and count the undoped crystal's own among them. The Seebeck mass is null where no such band was found.", "The values without an axis are for grains of all orientations side by side.", "While one sign of carrier conducts, the coefficient depends on how the relaxation time changes with energy, and not on its length. The second set of values has scattering in proportion to the density of states, which in doped crystals missed measurements by more, nearly always falling short, and sometimes had the wrong sign. Among undoped semimetals it had the measured sign in CoSi, NbP, NbAs, TaAs and ScAs, but on r²SCAN's bands not in Fe₂VAl.", "Doping only moves the Fermi level in the static crystal's bands, which is crude at 10²¹ per cm³. Phonon drag and polarons are left out, and whether the crystal can be so doped or so heated isn't calculated."], "caution": "Some of these results are doubtful; see the notes after them.", "values": {"net_doping_per_cm3": [1e+18, 1e+19, 1e+20, 1e+21], "seebeck_coefficient_microvolt_per_K": {"300 K": [5, 5, 5, 8], "600 K": [8, 8, 8, 14], "900 K": [9, 9, 10, 16]}, "seebeck_coefficient_with_scattering_by_density_of_states_microvolt_per_K": {"300 K": [7, 7, 7, 11], "600 K": [12, 12, 13, 19], "900 K": [20, 20, 21, 27]}, "seebeck_coefficient_by_axis_microvolt_per_K": {"a": {"300 K": [9, 9, 10, 14], "600 K": [20, 20, 20, 27], "900 K": [27, 27, 27, 35]}, "b": {"300 K": [1, 1, 1, 4], "600 K": [3, 3, 3, 8], "900 K": [4, 4, 4, 9]}, "c": {"300 K": [2, 2, 3, 5], "600 K": [-2, -2, -1, 6], "900 K": [-8, -8, -6, 3]}}, "conductivity_over_relaxation_time_1e18_per_ohm_m_s": {"300 K": [140, 140, 140, 140], "600 K": [140, 140, 140, 130], "900 K": [130, 130, 130, 130]}, "conductivity_over_relaxation_time_by_axis_1e18_per_ohm_m_s": {"a": {"300 K": [160, 160, 160, 140], "600 K": [150, 150, 150, 140], "900 K": [150, 150, 150, 140]}, "b": {"300 K": [140, 140, 140, 140], "600 K": [140, 140, 140, 130], "900 K": [130, 130, 130, 130]}, "c": {"300 K": [130, 130, 130, 130], "600 K": [130, 130, 130, 120], "900 K": [120, 120, 120, 120]}}, "undoped_seebeck_coefficient_microvolt_per_K": {"300 K": 4, "600 K": 8, "900 K": 9}, "undoped_seebeck_coefficient_with_scattering_by_density_of_states_microvolt_per_K": {"300 K": 7, "600 K": 12, "900 K": 20}, "undoped_seebeck_coefficient_by_axis_microvolt_per_K": {"a": {"300 K": 9, "600 K": 20, "900 K": 27}, "b": {"300 K": 1, "600 K": 3, "900 K": 4}, "c": {"300 K": 2, "600 K": -2, "900 K": -8}}, "undoped_conductivity_over_relaxation_time_1e18_per_ohm_m_s": {"300 K": 140, "600 K": 140, "900 K": 130}, "undoped_conductivity_over_relaxation_time_by_axis_1e18_per_ohm_m_s": {"a": {"300 K": 160, "600 K": 150, "900 K": 150}, "b": {"300 K": 140, "600 K": 140, "900 K": 130}, "c": {"300 K": 130, "600 K": 130, "900 K": 120}}, "undoped_carriers_of_each_sign_per_cm3": {"300 K": 2.7e+21, "600 K": 2.8e+21, "900 K": 2.9e+21}, "fermi_level_above_the_conduction_band_bottom_eV": {"300 K": [1.08, 1.08, 1.09, 1.14], "600 K": [1.08, 1.08, 1.08, 1.14], "900 K": [1.08, 1.08, 1.08, 1.13]}, "conductivity_mass_in_electron_masses": {"300 K": [1.4, 1.4, 1.4, 1.4], "600 K": [1.4, 1.4, 1.4, 1.5], "900 K": [1.4, 1.4, 1.4, 1.5]}, "seebeck_mass_in_electron_masses": {"300 K": [null, null, null, 0.5], "600 K": [0.3, 0.3, 0.3, 0.35], "900 K": [0.31, 0.31, 0.31, 0.34]}, "overlap_of_these_bands_eV": 1.57}, "structure": {"cell": {"a": 4.003, "b": 10.2, "c": 10.366}, "sites": [["Na", "4c", 0, 0.0061, 0.25], ["Ta", "4c", 0, 0.2983, 0.25], ["Ta", "8f", 0, 0.3597, 0.547], ["N", "4c", 0, 0.7525, 0.25], ["N", "8f", 0, 0.1805, 0.0792], ["N", "8f", 0, 0.455, 0.1211]], "relaxed_in": "r²SCAN", "starting_structure": "a measured one from the Crystallography Open Database"}, "ground_state": {"method": "r²SCAN", "program": "dft", "energy_above_hull_meV_per_atom": 42, "magnetic_order": "none"}, "notes_on_the_results": {"notes": ["The bands are r²SCAN's, corrected by a fit to HSE06's own levels at 53 k-points. Near the edges the fit misses a point that is left out of it by about 7 meV, on average.", "The bands have an overlap of 1.57 eV. A narrow gap or an overlap can change much with the method, and these results with it.", "Within 0.3 eV of their bottom, the conduction bands have minima at the zone-boundary point k = (0, 1, 0.5) (one valley). Here k is in the reciprocal axes of the conventional cell. Valleys with a barrier of under 15 meV between them count as one. Where two bands cross, the interpolation can make the crossing look like a valley.", "The sums count the calculated bands' states within 1.2 eV of the band edges, with BoltzTraP2's limit on the Fermi function's argument (fd._FD_XMAX) set to 60. For the second set, our script finds the mean squared velocity at each energy in bins of 0.005 meV, on up to eight randomly shifted k-meshes.", "BoltzTraP2 interpolated the bands from 3,361 k-points that symmetry leaves distinct, and misses further points in and around the overlap by about 1 meV. The crystal's lattice planes lie up to 10.4 Å apart, so each k-point near a band edge was put on a line of 12 across the zone, at right angles to those planes. As a check, the sums were repeated with lines of half as many, and with a Fourier series that is smoother from one line to the next, and on a coarser mesh of the interpolated bands, each time with other random shifts. That changes the given tables of Seebeck coefficients and conductivities by 2% or less, with a coefficient's size taken as at least 86 μV/K and at most 500.", "If the real crystal has a gap, even HSE06 may leave it too narrow or closed, since the structure was relaxed without one, which can move the bonds that set it.", "The undoped crystal's own electrons and holes change the coefficient by 10 μV/K or more up to 10²¹ per cm³ at 300 K, up to 10²¹ at 600 K and up to 10²¹ at 900 K, and the second set's often at heavier doping and lower temperature too. Those values, of which some even have their sign reversed, hang on the overlap, and on giving electrons and holes the same relaxation time.", "The undoped values hang on the overlap, and the coefficient above all on the assumption that electrons and holes have the same relaxation time.", "No doping that was calculated gives the coefficient the carriers' own sign, so they have no power factor."]}, "run_times": {"this_property": ["r²SCAN+SOC single point with band energies, 13 runs (18 atoms, 240 k-points): from 21 s (bands at 11 k-points) to 68 s (bands at 83 k-points) on 16 vCPUs, summing to 9.3 min.", "Gaussian-process model of a hybrid's correction to the bands, 4 runs: 1 to 2 s each on 4 vCPUs (AMD EPYC), summing to 7 s.", "HSE06+SOC single point with band energies, 4 runs (18 atoms, 24 k-points, light settings): from 1.8 min to 2.4 min (both of those: bands at 12 k-points) on 16 vCPUs (AMD EPYC), summing to 7.9 min.", "r²SCAN+SOC single point with band energies, 28 runs (18 atoms, 240 k-points): from 58 s to 3.8 min (both of those: bands at 94 k-points) on 16 vCPUs (Intel Xeon), summing to 53 min.", "BoltzTraP2, band interpolation and Boltzmann transport (18 atoms, 10 bands, 3,361 irreducible k-points): 2.3 min on 16 vCPUs (AMD EPYC).", "BoltzTraP2, band interpolation and Boltzmann transport, 3 runs (18 atoms, 10 bands): from 1.8 min to 3.1 min (both of those: 3,361 irreducible k-points) on 4 vCPUs (Intel Xeon), summing to 7.0 min.", "BoltzTraP2, band interpolation and search for valleys (18 atoms, 10 bands, 749 irreducible k-points): 17 s on 4 vCPUs (Intel Xeon).", "Together these used 20 vCPU-hours."]}}